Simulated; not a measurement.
{"material": "Ba(110) on ZrSi(210) (FeB structure)", "family": "metal films on silicides and a germanide", "design": {"metal": "Ba(110)", "substrate": "ZrSi(210)"}, "interface": "Ba(110) on ZrSi(210) (FeB structure)", "metal_structure": "bcc", "model": "A clean film on a clean face, at 0 K. It is strained to a common cell with at least six of its atoms to a layer, and never to a smaller one or a multiple of that, even where the two lattices match, so it usually meets the face at many different sites. The work of adhesion is the work to part them, or twice the metal's surface energy if that is less. The contact angle follows from it by the Young–Dupré equation.", "method": "r²SCAN+rVV10 with PAW at 450 eV, in the DFT code. The learned potential PET-MAD searched for the face's reconstruction and the film's placing, and DFT relaxed the lowest that it found, with the ceramic's lower half held and the film's outer layers rigid. There is no dipole correction. Each material's crystal and surface energy, and an insulator's band edges, were calculated once beforehand, and aren't among this design's timed runs.", "check_against_measurements": {"summary": "No measurement of wetting was found for these crystals, so the values are unchecked. On insulating oxides and halides, the same method's changes were 0.73 J/m² off, against 0.84 for predicting none.", "properties": {}}, "work_of_adhesion_J_per_m2": 0.8, "work_to_part_J_per_m2": 1.42, "work_to_part_before_sides_relax_J_per_m2": 1.56, "work_to_part_by_PET_MAD_J_per_m2": 1.22, "given_back_as_sides_relax_J_per_m2": {"film": 0.11, "ceramic": 0.03}, "contact_angle_degrees": 0, "metal_surface_energy_J_per_m2": 0.4, "ceramic_surface_energy_mean_of_both_faces_J_per_m2": 1.79, "first_layer_above_highest_ceramic_atom_angstrom": 2.47, "first_layer_to_nearest_ceramic_atom": {"Ba–Si": {"least_angstrom": 3.18, "mean_angstrom": 3.3, "film_atoms": 6, "film_atoms_near_the_least": 6, "near_means_within_angstrom": 0.35}, "Ba–Zr": {"least_angstrom": 3.31, "mean_angstrom": 3.58, "film_atoms": 6, "film_atoms_near_the_least": 4, "near_means_within_angstrom": 0.35}}, "in_the_top_angstrom_of_a_cell_of_the_bare_face": "4 Si and 4 Zr", "area_angstrom2": 109.4, "film_principal_strains": [0.0593, -0.0301], "angle_as_laid_between_film_shortest_in_plane_bond_and_face_shortest_repeat_degrees": 52.3, "k_mesh": [5, 2, 1], "crystals": ["ZrSi is indexed in Pnma, with a = 6.993 Å, b = 3.785 Å, c = 5.306 Å, as DFT relaxed it. It started from the Materials Project's entry mp-893, which PET-MAD relaxed first."], "structure_relaxed_by_PET_MAD": {"cell_angstrom": [[0.0, 5.306, 0.0], [-20.613, 0.0, 0.0], [0.0, 0.0, 32.97]], "elements": ["Si", "Si", "Si", "Si", "Zr", "Zr", "Zr", "Zr", "Zr", "Zr", "Zr", "Zr", "Si", "Si", "Si", "Si", "Si", "Si", "Si", "Si", "Zr", "Zr", "Zr", "Zr", "Zr", "Zr", "Zr", "Zr", "Si", "Si", "Si", "Si", "Si", "Si", "Si", "Si", "Zr", "Zr", "Zr", "Zr", "Zr", "Zr", "Zr", "Zr", "Si", "Si", "Si", "Si", "Si", "Si", "Si", "Si", "Zr", "Zr", "Zr", "Zr", "Zr", "Zr", "Zr", "Zr", "Si", "Si", "Si", "Si", "Ba", "Ba", "Ba", "Ba", "Ba", "Ba", "Ba", "Ba", "Ba", "Ba", "Ba", "Ba", "Ba", "Ba", "Ba", "Ba", "Ba", "Ba", "Ba", "Ba", "Ba", "Ba", "Ba", "Ba"], "positions_angstrom": [[-3.272, 1.898, 5.5], [-13.578, 1.898, 5.5], [-8.425, 0.754, 5.5], [-18.731, 0.754, 5.5], [-0.593, 2.005, 5.85], [-10.899, 2.005, 5.85], [-5.746, 0.648, 5.85], [-16.052, 0.648, 5.85], [-2.663, 4.64, 6.326], [-12.97, 4.64, 6.326], [-7.816, 3.319, 6.326], [-18.122, 3.319, 6.326], [-5.083, 3.349, 6.205], [-15.389, 3.349, 6.205], [-10.236, 4.609, 6.206], [-20.542, 4.609, 6.206], [-6.059, 1.963, 8.141], [-16.365, 1.963, 8.141], [-0.906, 0.69, 8.142], [-11.212, 0.69, 8.142], [-3.336, 1.999, 8.307], [-13.642, 1.999, 8.307], [-8.488, 0.654, 8.307], [-18.795, 0.654, 8.307], [-5.422, 4.644, 8.825], [-15.728, 4.644, 8.825], [-0.268, 3.316, 8.825], [-10.575, 3.316, 8.825], [-7.848, 3.38, 8.988], [-18.154, 3.38, 8.988], [-2.694, 4.579, 8.988], [-13.001, 4.579, 8.988], [-8.786, 1.903, 10.667], [-19.081, 1.933, 10.726], [-3.629, 0.736, 10.683], [-13.922, 0.739, 10.693], [-6.061, 1.981, 10.889], [-16.352, 2.018, 10.879], [-0.901, 0.664, 10.898], [-11.205, 0.64, 10.907], [-8.114, 4.629, 11.436], [-18.411, 4.664, 11.444], [-2.956, 3.315, 11.424], [-13.251, 3.298, 11.448], [-0.233, 3.359, 11.576], [-10.542, 3.32, 11.554], [-5.389, 4.604, 11.545], [-15.684, 4.632, 11.537], [-6.348, 0.642, 13.46], [-16.634, 0.753, 13.399], [-1.206, 1.982, 13.451], [-11.466, 1.891, 13.605], [-8.757, 1.948, 13.3], [-19.079, 2.024, 13.454], [-3.62, 0.686, 13.352], [-13.894, 0.635, 13.371], [-0.54, 4.684, 13.882], [-10.805, 4.609, 13.865], [-5.707, 3.224, 13.813], [-15.967, 3.358, 13.823], [-3.051, 3.474, 14.25], [-13.303, 3.334, 14.302], [-8.134, 4.514, 14.335], [-18.418, 4.616, 14.264], [-22.435, 1.846, 16.728], [-19.304, 4.406, 17.278], [-29.72, 2.189, 16.606], [-26.117, 5.07, 16.642], [-36.956, 1.55, 16.582], [-33.327, 5.2, 16.88], [-22.808, 4.657, 20.446], [-19.322, 1.942, 20.617], [-29.653, 4.778, 20.306], [-26.245, 2.116, 20.35], [-36.496, 4.638, 20.429], [-33.05, 2.134, 20.474], [-22.752, 2.05, 23.928], [-19.317, 4.703, 23.928], [-29.623, 2.05, 23.928], [-26.188, 4.703, 23.928], [-36.494, 2.05, 23.928], [-33.058, 4.703, 23.928], [-22.752, 4.703, 27.47], [-19.317, 2.05, 27.47], [-29.623, 4.703, 27.47], [-26.188, 2.05, 27.47], [-36.494, 4.703, 27.47], [-33.058, 2.05, 27.47]]}, "structure_relaxed_by_DFT": {"cell_angstrom": [[0.0, 5.306, 0.0], [-20.613, 0.0, 0.0], [0.0, 0.0, 32.97]], "elements": ["Si", "Si", "Si", "Si", "Zr", "Zr", "Zr", "Zr", "Zr", "Zr", "Zr", "Zr", "Si", "Si", "Si", "Si", "Si", "Si", "Si", "Si", "Zr", "Zr", "Zr", "Zr", "Zr", "Zr", "Zr", "Zr", "Si", "Si", "Si", "Si", "Si", "Si", "Si", "Si", "Zr", "Zr", "Zr", "Zr", "Zr", "Zr", "Zr", "Zr", "Si", "Si", "Si", "Si", "Si", "Si", "Si", "Si", "Zr", "Zr", "Zr", "Zr", "Zr", "Zr", "Zr", "Zr", "Si", "Si", "Si", "Si", "Ba", "Ba", "Ba", "Ba", "Ba", "Ba", "Ba", "Ba", "Ba", "Ba", "Ba", "Ba", "Ba", "Ba", "Ba", "Ba", "Ba", "Ba", "Ba", "Ba", "Ba", "Ba", "Ba", "Ba"], "positions_angstrom": [[-3.272, 1.898, 5.5], [-13.578, 1.898, 5.5], [-8.425, 0.754, 5.5], [-18.731, 0.754, 5.5], [-0.593, 2.005, 5.85], [-10.899, 2.005, 5.85], [-5.746, 0.648, 5.85], [-16.052, 0.648, 5.85], [-2.663, 4.64, 6.326], [-12.97, 4.64, 6.326], [-7.816, 3.319, 6.326], [-18.122, 3.319, 6.326], [-5.083, 3.349, 6.205], [-15.389, 3.349, 6.205], [-10.236, 4.609, 6.206], [-20.542, 4.609, 6.206], [-6.059, 1.963, 8.141], [-16.365, 1.963, 8.141], [-0.906, 0.69, 8.142], [-11.212, 0.69, 8.142], [-3.336, 1.999, 8.307], [-13.642, 1.999, 8.307], [-8.488, 0.654, 8.307], [-18.795, 0.654, 8.307], [-5.422, 4.644, 8.825], [-15.728, 4.644, 8.825], [-0.268, 3.316, 8.825], [-10.575, 3.316, 8.825], [-7.848, 3.38, 8.988], [-18.154, 3.38, 8.988], [-2.694, 4.579, 8.988], [-13.001, 4.579, 8.988], [-8.82, 1.905, 10.667], [-19.117, 1.935, 10.718], [-3.662, 0.731, 10.676], [-13.958, 0.738, 10.688], [-6.093, 1.976, 10.888], [-16.386, 2.011, 10.883], [-0.933, 0.675, 10.902], [-11.24, 0.644, 10.91], [-8.161, 4.628, 11.417], [-18.457, 4.666, 11.421], [-3.005, 3.314, 11.399], [-13.303, 3.3, 11.421], [-0.281, 3.372, 11.578], [-10.591, 3.321, 11.558], [-5.438, 4.599, 11.543], [-15.731, 4.624, 11.536], [-6.406, 0.644, 13.437], [-16.701, 0.748, 13.377], [-1.272, 1.984, 13.436], [-11.526, 1.898, 13.546], [-8.812, 1.946, 13.302], [-19.145, 2.019, 13.43], [-3.688, 0.694, 13.335], [-13.962, 0.648, 13.354], [-0.592, 4.684, 13.89], [-10.864, 4.605, 13.868], [-5.756, 3.231, 13.806], [-16.025, 3.362, 13.826], [-3.098, 3.471, 14.2], [-13.351, 3.349, 14.281], [-8.189, 4.52, 14.298], [-18.474, 4.601, 14.234], [-22.446, 1.868, 16.709], [-19.345, 4.378, 17.286], [-29.762, 2.193, 16.584], [-26.131, 5.092, 16.61], [-37.055, 1.521, 16.553], [-33.424, 5.312, 16.85], [-22.801, 4.662, 20.438], [-19.314, 1.934, 20.621], [-29.683, 4.772, 20.282], [-26.246, 2.122, 20.342], [-36.489, 4.626, 20.379], [-33.067, 2.137, 20.486], [-22.754, 2.045, 23.938], [-19.319, 4.698, 23.938], [-29.625, 2.045, 23.938], [-26.19, 4.698, 23.938], [-36.496, 2.045, 23.938], [-33.061, 4.698, 23.938], [-22.754, 4.698, 27.48], [-19.319, 2.045, 27.48], [-29.625, 4.698, 27.48], [-26.19, 2.045, 27.48], [-36.496, 4.698, 27.48], [-33.061, 2.045, 27.48]]}, "work_of_adhesion_is_capped": "The calculated work to part is larger than the metal's own work of cohesion, so the work of adhesion is the latter. The work to part is the interface's, and a margin of under about 0.1 J/m² doesn't settle which would break first.", "run_times": ["search of a film's placings with PET-MAD (88 atoms): 88 s on 16 vCPUs (AMD EPYC).", "r²SCAN+rVV10 relaxation of a slab, 5 runs (24 to 88 atoms): 46 to 398 s each on 16 vCPUs (AMD EPYC, Intel Xeon)."]}